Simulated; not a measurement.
{"material": "amorphous In₄₉W₁₉Sn₁₈Zn₁₄ oxide", "nominal_atomic_percent": {"In": 17.47, "O": 64.35, "Sn": 6.42, "W": 6.77, "Zn": 4.99}, "how_its_cells_were_made": "The learned potential PET-MAD-S 1.6 cooled 6 melts of about 103 atoms (starting temperature 3100 to 3500 K) at 68 to 76 K/ps, with its pressure corrected to DFT's, to 45% of their starting temperature, and then to 300 K in a few ps. VASP, in r²SCAN+rVV10 without spin, then relaxed each glass's atoms and volume at 0 K. Springs kept the hot anions from pairing. So fast a quench leaves more disorder than a real glass has, and the composition may really crystallise or unmix.", "cell": "Number 1 of 6. One cell's values scatter about the glass's.", "atoms_in_the_cell": {"In": 18, "O": 65, "Sn": 6, "W": 7, "Zn": 5}, "structure": {"method": "A learned potential's quench, last relaxed in r²SCAN+rVV10 by our DFT code.", "cubic_cell_side_angstrom": 10.886, "positions_angstrom": {"In": [[2.58, 9.65, 9.28], [10.3, 9.7, 10.3], [2.54, 1.5, 5.99], [9.16, 3.95, 0.28], [5.8, 7.11, 6.15], [2.3, 6.89, 6.79], [5.39, 1.87, 3.89], [3.04, 8.31, 1.25], [0.35, 1.5, 9.1], [6.26, 4.27, 9.06], [10.83, 5.09, 5.08], [10.06, 1.11, 5.22], [4.51, 9.98, 6.75], [1.26, 4.58, 8.91], [4.99, 0.38, 0.95], [1.62, 0.29, 1.26], [5.86, 6.49, 2.38], [9.0, 7.35, 1.21]], "O": [[3.69, 7.91, 10.2], [3.09, 0.6, 10.49], [10.35, 3.42, 9.5], [8.6, 10.82, 9.15], [5.67, 3.84, 4.86], [8.55, 0.04, 6.2], [6.36, 10.47, 7.7], [1.62, 7.23, 2.4], [9.14, 4.79, 3.88], [2.86, 3.42, 5.54], [3.94, 6.16, 5.51], [9.97, 2.78, 1.85], [7.52, 2.45, 3.86], [1.47, 9.26, 0.16], [8.64, 5.19, 8.65], [6.92, 4.64, 2.38], [0.44, 9.68, 2.53], [9.49, 6.49, 6.21], [5.57, 6.1, 10.0], [5.11, 8.15, 8.14], [9.14, 0.43, 3.41], [7.74, 2.66, 8.39], [6.09, 10.86, 2.9], [10.84, 2.94, 4.58], [4.06, 5.24, 2.31], [1.3, 6.62, 4.96], [5.67, 9.41, 10.78], [4.22, 0.6, 5.04], [5.95, 5.37, 7.26], [9.84, 7.7, 10.17], [2.49, 8.86, 7.28], [7.0, 6.36, 4.44], [0.74, 6.57, 8.32], [3.39, 0.45, 7.78], [0.91, 0.34, 5.9], [8.28, 3.88, 6.07], [7.56, 8.41, 6.35], [2.2, 5.14, 10.87], [5.11, 8.83, 5.26], [4.34, 7.78, 2.81], [10.44, 8.92, 5.11], [6.98, 7.28, 0.84], [4.57, 2.22, 2.0], [7.53, 8.19, 9.01], [10.77, 0.75, 0.11], [2.28, 9.03, 4.4], [3.1, 5.3, 7.97], [9.91, 7.31, 3.21], [4.36, 3.61, 10.24], [7.29, 3.31, 10.76], [7.73, 8.95, 3.49], [1.24, 1.22, 3.2], [1.82, 2.74, 1.27], [1.23, 4.57, 3.05], [0.69, 10.4, 8.68], [2.02, 2.63, 8.57], [9.72, 8.89, 7.73], [4.99, 2.94, 7.76], [9.98, 1.95, 7.33], [7.45, 0.72, 0.98], [5.56, 1.1, 9.91], [10.02, 5.58, 0.98], [3.45, 10.27, 2.02], [10.83, 4.37, 7.08], [8.91, 9.5, 1.2]], "Sn": [[7.48, 1.4, 9.99], [8.69, 7.67, 4.79], [4.38, 4.35, 6.43], [9.66, 6.95, 8.28], [3.87, 1.93, 9.11], [3.55, 3.76, 1.15]], "W": [[7.45, 4.23, 4.04], [8.03, 9.86, 7.5], [0.76, 8.45, 3.73], [0.59, 2.86, 2.77], [7.95, 10.45, 2.46], [9.17, 3.61, 7.56], [5.92, 7.94, 9.8]], "Zn": [[4.29, 9.63, 3.73], [0.6, 9.6, 6.86], [3.05, 6.25, 3.72], [3.6, 5.99, 9.73], [0.96, 5.73, 1.37]]}}, "density": {"method": "The volume that VASP's r²SCAN+rVV10 gave after the learned potential's quench.", "known_error": "It was 4% from the measured density (root mean square) in 45 oxide glasses and dense films.", "g_per_cm3": 6.99}, "thermal_conductivity": {"method": "Calculated by the harmonic theory of Allen and Feldman, in r²SCAN+rVV10 without spin, by our plane-wave PAW DFT code. That relaxed the cell's atoms again at its volume, to 0.003 eV/Å, and found its force constants by perturbation theory, at 500 eV and Γ. They were interpolated to 4×4×4 wavevectors, with the long-ranged forces of the Born charges. A mode's diffusivity sums its couplings to the others by the heat flux, and we gave that sum's delta function a Gaussian's standard deviation of 1 meV, which is four spacings of the lower half of the modes. The modes have Bose–Einstein statistics, and the structure is frozen at every temperature. Anharmonicity, the long free paths of sound waves, any electrons' heat and a film's interfaces are left out.", "known_error": "It usually reads low, and it failed its check on films. For about 55 bulk oxide glasses at room temperature, it gave a median 0.8 of the measured value, and 0.65 to 1.1 for eight in ten. About a quarter of those were measured as diffusivities, which we multiplied by our own heat capacities. For 19 oxide and nitride films the median was 0.8 too, but that range was 0.5 to 1.6, and it predicted the changes between one laboratory's films no better than assuming none. In–Zn and In–Ga–Zn oxides read 0.45 to 0.75, and no oxide of Hf or Zr could be checked. Other temperatures are nearly unchecked, and the cold values can be much lower still, as Si₃N₄'s was at 100 K.", "at_300_k_w_per_m_k": 0.735, "along_x_y_and_z_at_300_k_w_per_m_k": [0.699, 0.777, 0.73], "by_temperature_w_per_m_k": {"100 K": 0.418, "150 K": 0.547, "200 K": 0.634, "250 K": 0.694, "300 K": 0.735, "400 K": 0.786, "500 K": 0.815, "600 K": 0.831}}, "dielectric_response": {"method": "Perturbation theory in r²SCAN+rVV10 by our DFT code, on a shifted 2×2×2 mesh, with the ions' part from the harmonic modes at Γ. One soft mode can dominate that part in a cell.", "known_error": "These weren't themselves checked against measurements. In 356 oxide cells both constants were a median 2% above those of a method in VASP, whose static constant erred by about 25% against measured oxides. That one was 1.6 to 1.8 times too high for five of nine films with much La or Zr, and only 0.4 to 0.6 of the four highest measured constants, those of Nb₂O₅, SrTa₂O₆, LaLuO₃ and a bismuth borate.", "electronic_dielectric_constant": 4.46, "static_dielectric_constant": 17.1, "mean_born_charges_e": {"In": 3.41, "O": -2.15, "Sn": 4.25, "W": 5.93, "Zn": 2.35}}, "run_times": ["r²SCAN+rVV10 relaxation, perturbation theory with a field and Allen–Feldman sums in our DFT code (101 atoms): 638 s on 16 vCPUs (AMD EPYC)."]}